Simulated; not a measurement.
{"series": "Ions by the loss of Cl from MEtCl4, in the gas", "what_changes": "the central atom, M", "about": "These values are gathered from the members' own records, and the series may have further members that aren't given here. A pair of members is compared in the methods that have both. The methods disagree on it if two put it in opposite orders, each by more than any stated margin, and it's otherwise too close to tell if one is within that margin. Signs are counted likewise. A percentage is null where the mean size is within the margin. Agreement between methods doesn't show that they're right.", "quantities": [{"quantity": "the threshold at 0 K of dissociative attachment, with the electron on what is lost, in eV", "methods_and_checks": ["A threshold is the least energy that an electron has to bring for the parts at rest, with no barrier or resonance calculated, and a negative one means that the step gives out energy. Single points in PySCF, in a triple-zeta basis with diffuse functions (quadruple zeta for CCSD(T)), on ωB97X-D3(BJ) structures, with a shared spin–orbit shift and, unless the value is vertical, zero-point energy. A member may never have been made. Each ion has the lowest form that any start reached. Other isomers weren't searched for, and may lie lower. Thresholds of attachment aren't checked against measurements."], "members": [{"member": "e⁻ + NbEtCl4 → NbEtCl3 + Cl⁻", "ωB97M-V": -0.52, "PBE0-D3(BJ)": -0.35, "r²SCAN-D4": -0.2, "B2GP-PLYP-D3(BJ)": -0.22, "CCSD(T)": -0.32}, {"member": "e⁻ + TaEtCl4 → TaEtCl3 + Cl⁻", "ωB97M-V": 0.2, "PBE0-D3(BJ)": 0.34, "r²SCAN-D4": 0.41, "B2GP-PLYP-D3(BJ)": 0.45, "CCSD(T)": 0.34}, {"member": "e⁻ + MoEtCl4 → MoEtCl3 + Cl⁻", "ωB97M-V": -1.53, "PBE0-D3(BJ)": -1.36, "r²SCAN-D4": -1.24, "B2GP-PLYP-D3(BJ)": -1.24, "CCSD(T)": -1.32}], "agreement": {"margin": 0.05, "all methods": {"on_each_member's_sign": {"agree": 3, "disagree": 0}, "on_each_pair's_order": {"agree": 3, "disagree": 0}}, "PBE0-D3(BJ) against ωB97M-V": {"on_each_member's_sign": {"agree": 3, "disagree": 0}, "on_each_pair's_order": {"agree": 3, "disagree": 0}, "mean_difference": 0.16, "mean_absolute_difference_as_percent_of_the_mean_size": 21.3, "mean_absolute_difference_in_changes_between_members_as_percent_of_their_mean_size": 1.7}, "r²SCAN-D4 against ωB97M-V": {"on_each_member's_sign": {"agree": 3, "disagree": 0}, "on_each_pair's_order": {"agree": 3, "disagree": 0}, "mean_difference": 0.273, "mean_absolute_difference_as_percent_of_the_mean_size": 36.4, "mean_absolute_difference_in_changes_between_members_as_percent_of_their_mean_size": 6.4}, "B2GP-PLYP-D3(BJ) against ωB97M-V": {"on_each_member's_sign": {"agree": 3, "disagree": 0}, "on_each_pair's_order": {"agree": 3, "disagree": 0}, "mean_difference": 0.28, "mean_absolute_difference_as_percent_of_the_mean_size": 37.3, "mean_absolute_difference_in_changes_between_members_as_percent_of_their_mean_size": 2.9}, "CCSD(T) against ωB97M-V": {"on_each_member's_sign": {"agree": 3, "disagree": 0}, "on_each_pair's_order": {"agree": 3, "disagree": 0}, "mean_difference": 0.183, "mean_absolute_difference_as_percent_of_the_mean_size": 24.4, "mean_absolute_difference_in_changes_between_members_as_percent_of_their_mean_size": 4.0}}}, {"quantity": "the threshold at 0 K of dissociative ionisation, in eV", "methods_and_checks": ["A threshold is the least energy that an electron has to bring for the parts at rest, with no barrier or resonance calculated, and a negative one means that the step gives out energy. Single points in PySCF, in a triple-zeta basis with diffuse functions (quadruple zeta for CCSD(T)), on ωB97X-D3(BJ) structures, with a shared spin–orbit shift and, unless the value is vertical, zero-point energy. A member may never have been made. Each ion has the lowest form that any start reached. Other isomers weren't searched for, and may lie lower. The check that follows covers only the members that are marked as within it. On 16 measured thresholds of dissociative ionisation (of halomethanes, three hydrides and three carbonyls), ωB97M-V is off by a mean of 0.25 eV (2.1%), which passes the limit of 3% that was set beforehand, as do its trends."], "members": [{"member": "e⁻ + NbEtCl4 → NbEtCl3⁺ + Cl + 2 e⁻", "ωB97M-V": 10.41, "PBE0-D3(BJ)": 10.39, "r²SCAN-D4": 10.44, "B2GP-PLYP-D3(BJ)": 10.42, "CCSD(T)": 10.44}, {"member": "e⁻ + TaEtCl4 → TaEtCl3⁺ (rearranged) + Cl + 2 e⁻", "note": "TaEtCl3⁺ has 1 new Ta–H contact at a bonding distance (2.30 Å). So this value isn't comparable with an intact ion's.", "ωB97M-V": 10.52, "PBE0-D3(BJ)": 10.48, "r²SCAN-D4": 10.52, "B2GP-PLYP-D3(BJ)": 10.53, "CCSD(T)": 10.54}, {"member": "e⁻ + MoEtCl4 → MoEtCl3⁺ (rearranged) + Cl + 2 e⁻", "note": "MoEtCl3⁺ has 1 new Mo–H contact at a bonding distance (2.12 Å). So this value isn't comparable with an intact ion's.", "ωB97M-V": 10.29, "PBE0-D3(BJ)": 10.26, "r²SCAN-D4": 10.3, "B2GP-PLYP-D3(BJ)": 10.27, "CCSD(T)": 10.34}], "agreement": {"margin": 0.05, "all methods": {"on_each_member's_sign": {"agree": 3, "disagree": 0}, "on_each_pair's_order": {"agree": 3, "disagree": 0}}, "PBE0-D3(BJ) against ωB97M-V": {"on_each_member's_sign": {"agree": 3, "disagree": 0}, "on_each_pair's_order": {"agree": 3, "disagree": 0}, "mean_difference": -0.03, "mean_absolute_difference_as_percent_of_the_mean_size": 0.3, "mean_absolute_difference_in_changes_between_members_as_percent_of_their_mean_size": 8.7}, "r²SCAN-D4 against ωB97M-V": {"on_each_member's_sign": {"agree": 3, "disagree": 0}, "on_each_pair's_order": {"agree": 3, "disagree": 0}, "mean_difference": 0.0133, "mean_absolute_difference_as_percent_of_the_mean_size": 0.1, "mean_absolute_difference_in_changes_between_members_as_percent_of_their_mean_size": 13.0}, "B2GP-PLYP-D3(BJ) against ωB97M-V": {"on_each_member's_sign": {"agree": 3, "disagree": 0}, "on_each_pair's_order": {"agree": 3, "disagree": 0}, "mean_difference": 0.0, "mean_absolute_difference_as_percent_of_the_mean_size": 0.1, "mean_absolute_difference_in_changes_between_members_as_percent_of_their_mean_size": 13.0}, "CCSD(T) against ωB97M-V": {"on_each_member's_sign": {"agree": 3, "disagree": 0}, "on_each_pair's_order": {"agree": 3, "disagree": 0}, "mean_difference": 0.0333, "mean_absolute_difference_as_percent_of_the_mean_size": 0.3, "mean_absolute_difference_in_changes_between_members_as_percent_of_their_mean_size": 13.0}}}, {"quantity": "the threshold at 0 K of dissociative attachment, with the electron on what remains, in eV", "methods_and_checks": ["A threshold is the least energy that an electron has to bring for the parts at rest, with no barrier or resonance calculated, and a negative one means that the step gives out energy. Single points in PySCF, in a triple-zeta basis with diffuse functions (quadruple zeta for CCSD(T)), on ωB97X-D3(BJ) structures, with a shared spin–orbit shift and, unless the value is vertical, zero-point energy. A member may never have been made. Each ion has the lowest form that any start reached. Other isomers weren't searched for, and may lie lower. Thresholds of attachment aren't checked against measurements."], "members": [{"member": "e⁻ + NbEtCl4 → NbEtCl3⁻ + Cl", "note": "CCSD(T) is unsure, since its triples move it by 0.64 eV for this value.", "ωB97M-V": 0.95, "PBE0-D3(BJ)": 1.17, "r²SCAN-D4": 1.46, "B2GP-PLYP-D3(BJ)": 1.34, "CCSD(T)": 1.18}, {"member": "e⁻ + TaEtCl4 → TaEtCl3⁻ + Cl", "note": "The singlet of TaEtCl3⁻ lies too close to its triplet to be sure of its spin.", "ωB97M-V": 2.34, "PBE0-D3(BJ)": 2.52, "r²SCAN-D4": 2.7, "B2GP-PLYP-D3(BJ)": 2.68, "CCSD(T)": 2.49}, {"member": "e⁻ + MoEtCl4 → MoEtCl3⁻ + Cl", "note": "CCSD(T) is unsure, since its triples move it by 0.76 eV for this value.", "ωB97M-V": -0.35, "PBE0-D3(BJ)": -0.05, "r²SCAN-D4": 0.25, "B2GP-PLYP-D3(BJ)": 0.08, "CCSD(T)": -0.14}], "agreement": {"margin": 0.05, "all methods": {"on_each_member's_sign": {"agree": 2, "disagree": 1}, "on_each_pair's_order": {"agree": 3, "disagree": 0}}, "PBE0-D3(BJ) against ωB97M-V": {"on_each_member's_sign": {"agree": 2, "disagree": 0, "too_close_to_tell": 1}, "on_each_pair's_order": {"agree": 3, "disagree": 0}, "mean_difference": 0.233, "mean_absolute_difference_as_percent_of_the_mean_size": 19.2, "mean_absolute_difference_in_changes_between_members_as_percent_of_their_mean_size": 4.5}, "r²SCAN-D4 against ωB97M-V": {"on_each_member's_sign": {"agree": 2, "disagree": 1}, "on_each_pair's_order": {"agree": 3, "disagree": 0}, "mean_difference": 0.49, "mean_absolute_difference_as_percent_of_the_mean_size": 40.4, "mean_absolute_difference_in_changes_between_members_as_percent_of_their_mean_size": 8.9}, "B2GP-PLYP-D3(BJ) against ωB97M-V": {"on_each_member's_sign": {"agree": 2, "disagree": 1}, "on_each_pair's_order": {"agree": 3, "disagree": 0}, "mean_difference": 0.387, "mean_absolute_difference_as_percent_of_the_mean_size": 31.9, "mean_absolute_difference_in_changes_between_members_as_percent_of_their_mean_size": 3.3}, "CCSD(T) against ωB97M-V": {"on_each_member's_sign": {"agree": 3, "disagree": 0}, "on_each_pair's_order": {"agree": 3, "disagree": 0}, "mean_difference": 0.197, "mean_absolute_difference_as_percent_of_the_mean_size": 16.2, "mean_absolute_difference_in_changes_between_members_as_percent_of_their_mean_size": 3.0}}}]}